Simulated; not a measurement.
{"formula": "RbH2PO4", "space_group": "I-42d", "property": "the elastic constants, and the bulk, shear and Young's moduli", "method": {"name": "small strains, starting from the crystal as relaxed in optB88-vdW", "program": "VASP 6.6.1", "run_in": "optB88-vdW", "as_run": ["VASP strained the relaxed crystal, in optB88-vdW."], "in_general": "The cell is strained slightly along each independent direction, its atoms are relaxed, and the elastic constants are read from the stresses, in the ground state's own method and magnetic order. The moduli are Hill's means for a dense polycrystal at 0 K. They say how a perfect crystal gives at first, and nothing of when it yields or breaks. Our DFT code, VASP or ABINIT gives the forces and stresses, and our own scripts fit the constants to them. Outside our DFT code they also relax the atoms, and they correct VASP's stress for its cutoff.", "caveats": ["In the real crystal, the H of each of the shortest hydrogen bonds lies in one of two places at random. Here it lies midway between them."]}, "notes": ["VASP strained the relaxed crystal, in optB88-vdW."], "caution": "Some of these results are doubtful; see the notes after them.", "values": {"bulk_modulus_in_GPa": null, "shear_modulus_in_GPa": null, "Young's_modulus_in_GPa": null}, "structure": {"cell": {"a": 7.547, "c": 7.25}, "sites": [["Rb", "4a", 0, 0, 0], ["H", "8d", 0.3599, 0.25, 0.125], ["P", "4b", 0, 0, 0.5], ["O", "16e", 0.0898, 0.6441, 0.872]], "relaxed_in": "optB88-vdW", "starting_structure": "a calculated one from the Materials Project"}, "notes_on_the_results": {"notes": ["Stiffness: a strain of about 1% moves atoms by up to 0.22 Å, and that cell ends about 9 meV per atom below the relaxed crystal. So the crystal is unstable, or only a small barrier keeps it from a lower structure, and there are no reliable elastic constants. Atoms of the site H move furthest, one of them roughly along b, under the strain ε₃ = +1%, ε₆ = −1.5% (x along a and y in the plane of a and b).", "A linear fit to the stresses all the same gives, in GPa, C₁₁ = 85.1, C₁₂ = −5.3, C₁₃ = 18.1, C₃₃ = 60.6, C₄₄ = 13.1, C₆₆ = −0.3 (atoms relaxed under strains of about 1%, x along a and y in the plane of a and b). By those the crystal would be mechanically unstable. These numbers may be far off, and don't count as results.", "That fit includes the lower structure's stress, so its numbers aren't this crystal's."]}, "run_times": {"this_calculation": ["The learned potential PET-OMat, finite-difference Hessian to precondition DFT's relaxation, 4 runs (16 atoms): 10 to 12 s each on 4 vCPUs (Intel Xeon), summing to 43 s.", "VASP, optB88-vdW relaxation in a fixed cell for the elastic constants, 4 runs (16 atoms, 5×5×5 k-mesh): from 7.5 min (14 steps) to 21 min (22 steps) on 32 vCPUs (AMD EPYC), summing to 58 min.", "Together these used 31 vCPU-hours."]}}